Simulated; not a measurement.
{"property": "binding of a point defect to a dislocation", "host": "GaN", "host_structure": "wurtzite", "dislocation": "threading edge (a-type) dislocation", "burgers_vector": "1/3⟨11-20⟩, 3.18 Å long", "line": "[0001]", "glide_plane": "{1-100}", "form": "8 ring (rings as seen along the line), which in r²SCAN lies 0.12 eV/Å above the lowest form found", "defect": "Zn in place of Ga", "series": ["Substitutes for Ga, and its vacancy, at the threading edge (a-type) dislocation (8 ring) in GaN, by defect", "Zn in place of Ga at the dislocations of GaN, by dislocation"], "definition": "The defect's energy in the perfect crystal less that at its best place found at the core, each over the same cell without it, so that a positive value means attraction. The defect is defined by the atoms added and removed, and may take any shape. The main value has the Fermi level at the middle of each method's own gap, and on each side the charge that HSE06 makes stable there, among those found. The cores' own bands keep their filling.", "cell": "A periodic cell of 680 atoms, 10.4 Å long along the line, has two straight dislocations of opposite sign. Each lies 18 Å from the nearest other, and the cell was strained to cancel its mean stress, except along the line. One dislocation takes the defect.", "method": "Plane-wave PAW DFT in our DFT code, at 0 K, with no vibrations or spin–orbit coupling. Every run has a cutoff of 330 eV (the middle of its fade, and below the program's default for many elements) and Gaussian smearing of 0.01 eV. r²SCAN relaxed the structures, at its own lattice. The values in HSE06 and a dielectric-dependent r²SCAN hybrid (18.4% exact exchange, which is 1/ε∞ in r²SCAN) are single points on those. Each supercell's energy follows our DFT code's search for lower electronic states, magnetic ones included. The reference is a perfect supercell of 672 atoms with the same length along the line. Forces are under 0.02 eV/Å, at the k-point (¼, ¼, ¼). Charged cells have Kumagai and Oba's correction, with r²SCAN's static permittivity (a mean of 9.9), and the two cells are aligned by the potential at the atoms farthest from the cores. A charge counts only where our own test finds its carriers bound to the defect, and not spread through the cell or along a core. A carrier that only a hybrid's own relaxation would trap is missed.", "search": "At the core the learned potential PET-MAD made 61 relaxations, from unlike sites and from random leaps. At each charge of the main search another learned potential relaxed 41 starts. DFT relaxed 16 structures: the lowest of those and some sites picked for their strain or bonding, and at other charges its own lowest and some with a bond opened. The perfect crystal was searched likewise, with 8 in DFT.", "known_errors": "This kind of calculation missed its small check against measurements. In Si, r²SCAN binds neutral O 44% and neutral B 90% more strongly than measured, and neutral Au 53% more weakly, though measurements average over sites. A weaker check of sites, mostly against images of nitride alloys, passed with 9 of 10: in eight cases in GaN, AlN and diamond (four from one experiment) r²SCAN puts the solute on the observed side of the core, as its size alone would, and in GaN it picks the dislocation that gathers more Al, but not the one that gathers more Mg. Binding energies in other hosts, and the charge levels, are unchecked. In 15 repeats, a cell with 1.8 times the atoms changed r²SCAN's binding by 0.025 eV (3%) on average, and by up to 0.08 eV (20%) for a charged dopant in GaAs. In 5, a longer line changed it by 0.016 eV (1%) on average. In 29 random cases, two searches from different seeds, one twice as wide and neither with exchanges of atoms, gave main values within 0.05 eV in 25. For a vacancy and an interstitial in SiC they differed by 0.6 and 0.7 eV (19 and 66%). In 6 cases the energy at some charge differed by over 0.1 eV, so the other charges and the levels are less sure. On 67 bindings in 14 semiconductors, r²SCAN in VASP differed by 0.024 eV (2%) on average, and at most by 0.18 eV (43%), for Cu in InP. That leaves out five in which VASP ended in another spin state, and those in which it gave no value. In 58 tests of r²SCAN, PBEsol and RPBE on small cells, these settings gave forces within 0.5% of those at 600 eV with the default cores.", "doubts": ["Some of these results are doubtful; see the notes after them."], "charge": {"at_the_core": -1, "in_the_perfect_crystal": -1}, "binding_energy_eV": {"r²SCAN": 0.82, "HSE06": 0.87, "dielectric-dependent r²SCAN hybrid": 0.9}, "second_code": {"about": "r²SCAN single points on the same structures and k-points, in VASP at 520 eV with its own PAW files and from the same starting moments, with the charge −1 on both sides.", "binding_eV": {"VASP": 0.8, "our DFT code": 0.82}}, "by_charge": {"+3": {"r²SCAN at the core": "leaves holes in a band", "r²SCAN in the perfect crystal": "leaves holes in a band"}, "+1": {"r²SCAN at the core": "3 N at 1.98–2.00 Å, 0.0 μB", "r²SCAN in the perfect crystal": "4 N at 2.00–2.02 Å, 2.0 μB", "binding_eV": {"r²SCAN": 1.68, "HSE06": 2.86}}, "0": {"r²SCAN at the core": "3 N at 1.96 Å, 1.0 μB", "r²SCAN in the perfect crystal": "4 N at 2.00–2.03 Å, 1.0 μB", "binding_eV": {"r²SCAN": 1.33, "HSE06": 1.75}}, "−1": {"r²SCAN at the core": "4 N at 2.03–2.40 Å, 0.0 μB", "r²SCAN in the perfect crystal": "4 N at 2.02 Å, 0.0 μB", "binding_eV": {"r²SCAN": 0.82, "HSE06": 0.87}}}, "charge_levels": {"about": "Transitions between the charges that count, in eV above the perfect crystal's valence edge, so with no shallow, hydrogen-like ones. HSE06 has only the charges that r²SCAN makes stable in or near its gap, at the core or in the crystal. The core's are given only within the window in which the clean core stays neutral, as judged by the clean array's bands and by opening or forming a bond to trap two carriers, with like trials of one. Here it's narrowed by a deeper trap, which separate runs found by relaxing a guest's charged form without the guest.", "r²SCAN": {"crystal's_gap": 2.37, "in_the_perfect_crystal": {"0/−1": 0.17}, "window": [0.5, 2.03], "binding_eV_with_the_Fermi_level_at_the_window's_ends": [1.0, 0.82]}, "HSE06": {"crystal's_gap": 3.21, "in_the_perfect_crystal": {"0/−1": 0.27}, "window": [0.65, 2.76], "binding_eV_with_the_Fermi_level_at_the_window's_ends": [1.8, 0.87]}}, "by_place": {"about": "r²SCAN's binding at each unlike place that it relaxed, with the charge −1 there and in the perfect crystal.", "columns": ["x from the core's middle (Å)", "y", "the clean site's volume (% over the crystal's)", "nearest atoms", "binding (eV)"], "rows": [[-0.2, 2.4, 15.6, "4 N at 2.03–2.40 Å", 0.82], [3.8, 2.7, 4.4, "3 N at 1.98–1.99 Å", 0.67], [1.8, 1.6, 10.7, "4 N at 2.06–2.41 Å", 0.55], [-0.1, -0.6, 6.8, "3 N at 1.91–1.93 Å", 0.52], [-0.1, 4.3, 7.7, "4 N at 2.04–2.12 Å", 0.23], [-12.0, 0.3, -1.0, "4 N at 2.01–2.03 Å", -0.03, "between the dislocations"], [1.4, -1.4, -8.3, "4 N at 1.96–1.99 Å", -0.26]]}, "structures_in_r²SCAN": {"about": "Of the main states. Atoms are given in Å from the guest, with z along the line, and at the core y normal to {1-100}. The crystal's nearest neighbours are 1.95 Å apart. A Löwdin charge depends on its basis, and suits only a comparison of the two places.", "clean_core": {"period_ang": 5.18, "in_5.18_ang_of_line": {"rings_of_3_4_5_or_7_atoms": {}, "atoms_without_their_four_usual_neighbours": {"Ga bonded to 3 N": 1, "N bonded to 3 Ga": 1}}, "shortest_and_longest_bonds_ang": {"Ga–N": [1.82, 2.22]}, "least_and_greatest_bond_angle_deg": [90, 129]}, "at_the_core": {"ang_from_the_core's_middle": 2.5, "side": "away from the extra half-plane (stretched)", "clean_site's_Voronoi_volume_percent_over_the_crystal's": 15.6, "clean_site's_neighbours": {"N": 4}, "electron's_potential_energy_at_the_clean_site_over_the_far_atoms'_eV": -0.58, "nearest_atoms": "4 N at 2.03–2.40 Å", "ang_off_its_site": 0.05, "host_atoms_that_moved_over_0.3_bonds": 0, "Lowdin_charge_e": 1.44, "moment_added_to_the_cell_muB": 0.0, "charge_correction_eV": 0.05, "atoms": ["Zn 0.00 0.00 0.00", "N 0.04 -0.05 2.03", "N 0.04 1.93 -0.68", "N -1.99 -0.86 -0.69", "N 2.11 -0.90 -0.70", "Ga 0.09 -3.09 0.05", "Ga 0.05 1.82 2.54", "Ga 0.05 1.84 -2.63", "Ga -1.84 -0.84 2.52", "N 0.04 -0.03 -3.23", "Ga -1.63 2.79 -0.06", "Ga 1.74 2.76 -0.06", "Ga 1.93 -0.88 2.51", "Ga -1.90 -0.85 -2.65", "N 0.09 -2.87 1.86", "Ga 2.02 -0.89 -2.64"]}, "in_the_perfect_crystal": {"nearest_atoms": "4 N at 2.02 Å", "ang_off_its_site": 0.0, "host_atoms_that_moved_over_0.3_bonds": 0, "Lowdin_charge_e": 1.5, "moment_added_to_the_cell_muB": 0.0, "charge_correction_eV": 0.06, "atoms": ["Zn 0.00 0.00 0.00", "N 0.00 0.00 2.02", "N 0.00 1.91 -0.67", "N 1.65 -0.95 -0.67", "N -1.65 -0.95 -0.67", "Ga 0.00 1.82 2.59", "Ga 1.58 -0.91 2.59", "Ga -1.58 -0.91 2.59", "Ga 0.00 1.84 -2.58", "Ga 1.59 -0.92 -2.58", "Ga -1.59 -0.92 -2.58", "Ga 1.58 2.75 -0.01", "Ga -1.58 2.75 -0.01", "Ga 3.17 -0.01 -0.01", "Ga -3.17 -0.01 -0.01", "Ga 1.59 -2.74 -0.01", "Ga -1.59 -2.74 -0.01", "N 0.00 0.00 -3.24"]}}, "notes_on_the_results": {"doubts": ["With the guest replaced by Ga again, the dislocation relaxed up to 0.41 eV below the clean cell in r²SCAN. In every method such a fall is taken off the binding of each state whose core has changed in that way, which the main one's hasn't. A state that is only about halfway there is unsure by the whole fall, and a level includes any difference between its two charges' falls."]}, "run_times": ["r²SCAN relaxation of the host alone in the dipole's cell, with a search for lower electronic states, in our DFT code (680 atoms): 1,029 s on 32 vCPUs (AMD EPYC).", "a search of a defect's sites and shapes, with the learned potential PET-MAD, 2 runs (672 to 680 atoms): 201 to 232 s each on 16 vCPUs (Intel Xeon).", "r²SCAN relaxation of the defect in the dipole's cell, with a search for lower electronic states, in our DFT code, 16 runs (680 atoms): 38 to 213 s each on one H100.", "relaxations with a learned potential, and not DFT, 8 runs (672 to 680 atoms): 5 to 18 s each on one shared H100.", "r²SCAN relaxation of the host after the guest has left, in the dipole's cell, with a search for lower electronic states, in our DFT code, 4 runs (680 atoms): 40 to 53 s each on one H100.", "HSE06 single point of the defect in the dipole's cell, with a search for lower electronic states, in our DFT code, 3 runs (680 atoms): 85 to 103 s each on one H100.", "HSE06 single point of the host alone in the dipole's cell, with a search for lower electronic states, in our DFT code (680 atoms): 77 s on one H200.", "HSE06 single point of the host after the guest has left, in the dipole's cell, with a search for lower electronic states, in our DFT code (680 atoms): 84 s on one H100.", "r²SCAN relaxation of carriers that the clean core traps, in the dipole's cell, with a search for lower electronic states, in our DFT code, 2 runs (680 atoms): 3,060 to 13,334 s each on 32 vCPUs (AMD EPYC).", "r²SCAN relaxation of carriers that the clean core traps, in the dipole's cell, with a search for lower electronic states, in our DFT code, 7 runs (680 atoms): 47 to 89 s each on one H100.", "HSE06 single point of carriers that the clean core traps, in the dipole's cell, with a search for lower electronic states, in our DFT code (680 atoms): 86 s on one H100.", "dielectric-dependent r²SCAN hybrid single point of the defect in the dipole's cell, with a search for lower electronic states, in our DFT code (680 atoms): 111 s on one H100.", "dielectric-dependent r²SCAN hybrid single point of the host alone in the dipole's cell, with a search for lower electronic states, in our DFT code (680 atoms): 110 s on one H100.", "r²SCAN relaxation of the host alone in the perfect supercell, with a search for lower electronic states, in our DFT code (672 atoms): 531 s on 32 vCPUs (AMD EPYC).", "r²SCAN relaxation of the defect in the perfect supercell, with a search for lower electronic states, in our DFT code, 8 runs (672 atoms): 36 to 257 s each on one H100.", "HSE06 single point of the defect in the perfect supercell, with a search for lower electronic states, in our DFT code, 3 runs (672 atoms): 81 to 124 s each on one H100.", "HSE06 single point of the host alone in the perfect supercell, with a search for lower electronic states, in our DFT code (672 atoms): 81 s on one H100.", "dielectric-dependent r²SCAN hybrid single point of the defect in the perfect supercell, with a search for lower electronic states, in our DFT code (672 atoms): 106 s on one H100.", "dielectric-dependent r²SCAN hybrid single point of the host alone in the perfect supercell, with a search for lower electronic states, in our DFT code (672 atoms): 99 s on one H200."]}